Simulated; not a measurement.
{"formula": "MnCu4Ga", "space_group": "Cmmm", "property": "plasma frequency and Fermi velocity", "method": {"name": "r²SCAN", "program": "The DFT code and BoltzTraP2 26.3.1", "known_error": "In our tests on 28 metals, its plasma frequencies missed the measured ones by 13% in the median and were mostly too high, most of all in the magnets Fe and FeSn, at 1.7 and 2.6 times the measured."}, "notes": ["BoltzTraP2 interpolated the bands from 453 irreducible k-points. The sums over the Fermi surface are at 300 K, without spin–orbit coupling. The plasma frequency is Drude's, unscreened. All electrons are taken to have one mean free path λ, which isn't calculated. Correlations that make electrons heavier are left out.", "These are the figures of the magnetic order that is given, and can change much with that order.", "The remaining notes are on the crystal's structure and ground state.", "r²SCAN can give a metal moments that are too large, or that the real one lacks, and can choose the wrong order."], "structure": {"cell": {"a": 4.244, "b": 8.289, "c": 4.234}, "sites": [["Mn", "2a", 0, 0, 0], ["Cu", "4i", 0, 0.3307, 0], ["Cu", "4j", 0, 0.1707, 0.5], ["Ga", "2c", 0.5, 0, 0.5]], "relaxed_in": "r²SCAN", "starting_structure": "a calculated one from the Alexandria database"}, "values": {"plasma_frequency_eV": 6.76, "rms_fermi_velocity_1e5_m_per_s": 8.87, "resistivity_times_mean_free_path_1e-16_ohm_m2": 10.2, "lowest_plasma_frequency_eV": 6.22, "highest_plasma_frequency_eV": 7.03, "resistivity_times_mean_free_path_along_best_axis_1e-16_ohm_m2": 9.25, "resistivity_times_mean_free_path_along_worst_axis_1e-16_ohm_m2": 12.1, "spin_polarisation_of_current_percent": 52}, "ground_state": {"method": "r²SCAN", "program": "dft", "energy_above_hull_meV_per_atom": 40, "magnetic_order": "ferromagnetic"}, "notes_on_the_results": {"notes": ["The plasma frequency is 7.03 eV along a, 7.00 along c and 6.22 along b, with a root mean square of 6.76.", "The resistivity times λ is 9.25 × 10⁻¹⁶ Ω m² along a, 9.73 along c and 12.1 along b, with a harmonic mean of 10.2.", "The mean plasma frequency is 5.88 eV for the majority spin and 3.33 eV for the minority spin, which add in squares. In these sums the two spins have 0.14 and 0.13 states per eV and atom, with root-mean-square velocities of 10.7 and 6.29 × 10⁵ m/s. With one relaxation time, the current's spin polarisation is 52%, in favour of the majority spin."]}, "run_times": {"this_property": ["r²SCAN single point with band energies, 3 runs (6 atoms, 1,152 k-points, spin-polarised): from 15 s (bands at 170 k-points) to 18 s (bands at 453 k-points) on 16 vCPUs (AMD EPYC), summing to 50 s.", "BoltzTraP2, band interpolation and Boltzmann transport, 2 runs (6 atoms, 7 bands): 11 s (170 irreducible k-points) and 12 s (453 irreducible k-points) on 4 vCPUs (AMD EPYC).", "Together these used 15 vCPU-minutes."]}}